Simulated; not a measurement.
{"formula": "HgCdS2", "space_group": "Pmn2_1", "property": "point defect", "of": {"defect": "interstitial S"}, "method": {"name": "HSE06 supercell at one k-point, with the atoms held where r²SCAN+rVV10 left them after a search in PBEsol, and corrected for its size", "program": "VASP 6.6.1, with our DFT code for the band gap and the permittivities, and pydefect 0.10.1 for the correction", "known_error": "This sort of defect wasn't checked systematically, but donors' levels deeper than 0.1 eV were 0.3 eV from measured ones on average, and anion vacancies' 0.5 eV."}, "notes": ["Charges from +4 to −2 were calculated, in a supercell of 48 atoms whose images lie 9.9 Å apart. There, at one mean-value k-point, away from Γ, VASP relaxed 24 defect structures with PBEsol, and then, with r²SCAN+rVV10, the best at each charge that the defect held. A relaxation stops, often at its first step in the second functional, once it is predicted to gain under 4 meV more in the first or 8 meV in the second, and that gain is counted. One that runs out of steps may have up to 50 meV left. The size correction (after Kumagai and Oba) uses a static permittivity of 12.4 to 14.1 by axis.", "Each charge's spin was chosen in PBEsol, at a k-point that splits degenerate levels, so a higher one may be the true one. Only its likeliest places were calculated, so a lower one may have been missed. Only the nearest neighbours are listed, so longer bonds may be left out.", "The remaining notes are on the crystal's structure and ground state.", "Without spin–orbit coupling, a narrow gap in r²SCAN+rVV10 of a compound of Sb, Te, Hg or Tl can be too wide as well as too narrow."], "caution": "Some of these results are doubtful; see the notes after them.", "structure": {"cell": {"a": 4.162, "b": 7.18, "c": 6.78}, "sites": [["Hg", "2a", 0, 0.0849, 0], ["Cd", "2a", 0, 0.4174, 0.4981], ["S", "2a", 0, 0.0846, 0.6222], ["S", "2a", 0, 0.4207, 0.1242]], "relaxed_in": "r²SCAN+rVV10", "starting_structure": "a calculated one from the Alexandria database"}, "values": {"host_band_gap_eV": 1.24, "stable_charges": [3, 2, 1, 0], "transition_levels": [{"charges": "+3/+2", "above_valence_band_eV": 0.22, "below_conduction_band_eV": 1.02}, {"charges": "+2/+1", "above_valence_band_eV": 0.27, "below_conduction_band_eV": 0.97}, {"charges": "+1/0", "above_valence_band_eV": 0.58, "below_conduction_band_eV": 0.66}]}, "ground_state": {"method": "r²SCAN+rVV10", "program": "our DFT code", "energy_above_hull_meV_per_atom": 25, "magnetic_order": "none"}, "notes_on_the_results": {"notes": ["VASP then ran HSE06 on five of the defect's structures and on the perfect cell, with the atoms held. Those are the states that were stable in r²SCAN or might become so, and the hybrid hasn't tested any other charge. The valence-band top is the perfect cell's highest level, moved by r²SCAN's step from its k-point to the true top, and the gap of 1.2 eV is HSE06's by our DFT code. These values leave out spin–orbit coupling, which narrows the ground state's gap by 0.02 eV.", "As the Fermi level rises through the gap, the defect's charge goes from +3 to +2, then +1, then 0. (+3/+2) lies 0.22 eV above the valence-band top and 1.02 eV below the conduction-band bottom. (+2/+1) lies 0.27 eV above the valence-band top and 0.97 eV below the conduction-band bottom. (+1/0) lies 0.58 eV above the valence-band top and 0.66 eV below the conduction-band bottom. No negative state was found to be stable in the gap.", "Counting from the valence-band top, the study from r²SCAN+rVV10's energies, in the same gap, has (+3/+1) at 0.22 eV; (+1/0) at 0.55 eV.", "At a charge of 0, it has 1 S at 2.04 Å, and one S atom has moved 1.1 Å away from it. At a charge of +1, with one unpaired electron and 84% of the atoms' spin on two S, it has 1 S at 2.02 Å, and one S atom has moved 1.1 Å away from it. At a charge of +2, it has 2 S at 2.09 to 2.12 Å, and one Hg atom has moved 1.1 Å away from it. At a charge of +3, with one unpaired electron and 80% of the atoms' spin on three S, it has 2 S at 1.98 to 2.04 Å, and one Hg atom has moved 1.3 Å away from it.", "That near the valence-band top, and at so high a charge, (+3/+2) and (+2/+1) may not lie in the gap at all, given the error of the correction for the cell's size.", "The charge +2 is stable by only 0.03 eV, which is within this method's error, so it may not be stable at all."]}, "run_times": {"this_property": ["Our DFT code, r²SCAN single point, 2 runs (8 atoms): 9 s (54 k-points) and 19 s (180 k-points) on 4 vCPUs (AMD EPYC).", "Our DFT code, r²SCAN single point with band energies (8 atoms, 128 k-points, bands at 142 k-points): 17 s on 16 vCPUs (AMD EPYC).", "Our DFT code, r²SCAN single point with band energies, 2 runs (8 atoms, bands at 4 k-points): 15 s (108 k-points) and 17 s (128 k-points) on 4 vCPUs (AMD EPYC).", "Our DFT code, HSE06 single point (8 atoms, 108 k-points): 58 s on 16 vCPUs (AMD EPYC).", "Our DFT code, r²SCAN DFPT Γ-point phonons, permittivity and Born charges with their ground state (8 atoms, 180 k-points, further k-points of its own for the field's response): 65 s on 16 vCPUs (AMD EPYC).", "pydefect, finite-size charge corrections, 29 runs: 2 to 3 s each on 4 vCPUs (AMD EPYC), summing to 59 s.", "Its runs, timed or not, include those on the perfect crystal, and the semilocal search for the defect's structures."]}}